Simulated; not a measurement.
{"fragment": "cyclo[C(CH2)CHCHCHCHCH]", "formula": "C7H7", "covered_by": "O*, 16 in the cell, or 9.1 a nm²", "face": "Mo(110)", "about": "Part of a network of reactions for the thermal atomic layer deposition of Mo on itself. The slab was cut from the crystal at rev-vdW-DF2's lattice (a = 3.149 Å), and is 6.7 Å thick, with its lowest 50% of atoms held. In rev-vdW-DF2's tests of this slab with Cl, CO and an adatom, a finer k-mesh than the energies' moved an energy of adsorption by up to 0.03 eV (1.5%), a wider cell (where the site was the same) by 0.02 eV (0.8%), and more held layers by 0.02 eV (0.9%), where the percentages are of those energies' mean size. ", "method": "Plane-wave PAW DFT in our DFT code. rev-vdW-DF2 made the structures and vibrations, from starts that learned potentials proposed, and r²SCAN+rVV10, optB88-vdW and RPBE are single points on those structures. optB88-vdW is close kin to rev-vdW-DF2, so their agreement shows little. RPBE has no dispersion, so it binds large fragments too weakly, to the slab and to each other. A star marks what is adsorbed. Energies are electronic, with no zero-point energy unless they say so. PET-MAD ran with D3 dispersion. The slab is Mo100, with its lowest 50 atoms held, in a cell of 1.75 nm² by 22.5 Å, with a dipole correction. Its k-mesh is 2×2 shifted for structures and 3×3 for energies, which are extrapolated from a Gaussian smearing of 0.2 eV. Each energy had a search for lower electronic states. rev-vdW-DF2's also tested for a magnet, and the other methods have spin only where it found one. In a bond or a structure the slab's atoms are marked (s) and the layer's (l), and z is from the slab's highest atom under the layer alone. Atoms count as bonded within 1.22 times the sum of their covalent radii plus 0.1 Å, and hollows of different stacking aren't told apart. Wavenumbers are with the slab held still, so by the reduced mass the stretch of a bond to one of its atoms is too low, by up to about half where that atom is much the lighter. The layer is held still too, so the stretch of a heavy atom's bond to one of its light atoms can be several times too low. The layer's copies are spectators, and whatever the equation names is added to them. Every structure has that same count, which stay whole on the slab but are arranged anew, and its energy is taken against the layer alone, as its own search arranged it, which needn't be the lowest way. What is added can squeeze the spectators into the rest of a small cell, which can cost more than on a wide face at this coverage. Only a metal atom that is added, bare or in a complex, may bond to spectators, and not if one of its ligands is their like. Any other bond to one counts as another species, and so as another step. Whether such a layer would form, or last at a process's temperature, isn't tested here.", "the_layer_alone_in_rev-vdW-DF2": {"copies_by_their_bonds": {"O to 3 Mo": 15, "O to 4 Mo": 1}}, "known_errors": ["Against 9 binding energies of H, O and small molecules on Ru, Rh and Ir, derived from measurements, the mean absolute error was 0.33 eV (29% of the mean size) in rev-vdW-DF2, 0.49 (43%) in r²SCAN+rVV10, 0.33 (29%) in optB88-vdW and 0.29 (25%) in RPBE. In rev-vdW-DF2, all of them were too strong. RPBE's error is mostly that of NH₃ and two alkanes, which it binds too weakly or not at all. In rev-vdW-DF2, 7 differences between them of over 0.2 eV (0.61 on average) were 25% off, and 100% had the right sign. So rev-vdW-DF2 missed our pass mark (0.2 eV and 25%, with differences under 50% off and 85% right in sign). Trends between faces are barely tested. No measured case had a halogen, a precursor or a large ligand, or was on Mo or a compound.", "That check is of clean faces. Among spectators only two values were checked, water's binding among O on Ru and CO's barrier to burning among O on Rh (with 0.44 of a layer, against the measured 0.5), and the mean absolute error was 0.18 eV (20% of the mean size) in rev-vdW-DF2, 0.33 (37%) in r²SCAN+rVV10, 0.18 (21%) in optB88-vdW and 0.27 (30%) in RPBE. These are too few for a pass.", "A lower arrangement may exist. A fragment that is no step's reactant has seldom had such a start.", "Of 161 random states and tops on covered faces, a search twice as long from another seed found one lower by over 0.1 eV for 29 (18%), by 1.12 eV at most, and only a higher one for 25. It found one for 1 of the 2 that had none.", "In 14 random cases with no spin in the narrower cells, VASP's r²SCAN+rVV10 gave the saddles' heights over their two ends within 0.008 eV of this program's on average (1.0% of their mean size), and 0.04 eV at worst."], "search": "The learned potential PET-MAD relaxed 73 starts, and then 32 changes to the lowest. Some were set aside, as it bonded to a spectator (10 starts); it broke up (1 start). Another learned potential relaxed the lowest again. DFT relaxed 4 of the proposed structures.", "reaction": "7 CH4(g) → cyclo[C(CH2)CHCHCHCHCH]* + 10.5 H2(g)", "its_energy_eV": {"covered": {"rev-vdW-DF2": 5.56, "r²SCAN+rVV10": 6.42, "optB88-vdW": 5.73, "RPBE": 8.62, "range": "3.06 eV, 46% of their mean size (0.86 eV without RPBE)", "signs": "agree"}, "clean": {"rev-vdW-DF2": 4.23, "r²SCAN+rVV10": 4.88, "optB88-vdW": 4.42, "RPBE": 6.93}}, "rise_from_the_clean_face_eV": {"rev-vdW-DF2": 1.33, "r²SCAN+rVV10": 1.53, "optB88-vdW": 1.31, "RPBE": 1.69, "range": "0.38 eV, 26% of their mean size (0.22 eV without RPBE)", "signs": "agree"}, "in_rev-vdW-DF2": {"bonded": "C to 2 Mo (×3); C to 1 Mo (×4)", "bonded_on_the_clean_face": "C to 3 Mo (×2); C to 1 Mo (×3); C to 2 Mo (×2)", "bonds_to_the_slab_Å": {"C1–Mo(s)": [2.41, 2.46], "C4–Mo(s)": [2.16], "C5–Mo(s)": [2.49], "C7–Mo(s)": [2.27], "C9–Mo(s)": [2.59, 2.59], "C11–Mo(s)": [2.28], "C13–Mo(s)": [2.49, 2.59]}, "own_bonds_Å": {"C1–C4": 1.47, "C4–C5": 1.43, "C5–C7": 1.45, "C7–C9": 1.44, "C9–C11": 1.43, "C4–C13": 1.45, "C11–C13": 1.45}, "bader_charge_e": -0.84, "bader_charges_e": {"C1": -0.35, "C4": -0.13, "C5": -0.18, "C7": -0.16, "C9": -0.15, "C11": -0.15, "C13": -0.21}, "work_function_eV": {"the_layer_alone": 5.62, "with_it": 5.2}, "wavenumbers_cm-1": "130 139 190 246 265 285 323 399 450 499 559 571 656 679 764 784 804 830 846 905 920 957 984 990 1048 1085 1118 1168 1240 1337 1352 1363 1377 1405 1431 2891 2948 2986 3009 3075 3085 3098", "to_the_nearest_spectators_Å": ["H2–O(l) 2.25", "H6–O(l) 2.35", "H3–O(l) 2.70"], "structure_Å": "C1 0.00 0.00 1.78; H2 -0.84 0.59 2.17; H3 -0.07 -1.05 2.12; C4 1.31 0.60 2.07; C5 2.47 -0.23 2.01; H6 2.35 -1.29 2.27; C7 3.79 0.35 2.14; H8 4.59 -0.26 2.55; C9 3.92 1.78 2.19; H10 4.86 2.20 2.56; C11 2.77 2.64 2.16; H12 2.83 3.63 2.59; C13 1.48 2.03 1.95; H14 0.59 2.63 2.20; Mo(s) -1.23 0.68 -0.24; Mo(s) 1.40 0.60 -0.09; Mo(s) 4.35 0.57 -0.06; Mo(s) 3.30 2.94 -0.04; Mo(s) 0.57 3.24 -0.15; O(l) -2.46 1.66 1.04; O(l) 3.67 -2.83 1.08; O(l) -0.69 -3.46 1.06"}, "notes": ["Some of the clean face's values are from a cell of another width."], "run_times": ["a search for a fragment's layers with the learned potential PET-MAD (137 atoms): 3,365 s on 16 vCPUs (AMD EPYC).", "anneals by molecular dynamics, and relaxations with a learned potential, and not DFT (116 atoms): 121 s on one shared H100.", "relaxations with a learned potential, and not DFT, 2 runs (116 to 130 atoms): 2 to 3 s each on one shared H100.", "rev-vdW-DF2 relaxation of a slab in our DFT code, 8 runs (116 to 130 atoms): 97 to 1,330 s each on 16 vCPUs (AMD EPYC, Intel Xeon).", "rev-vdW-DF2 single point on a slab in our DFT code, with a search for lower electronic states, 4 runs (116 to 130 atoms): 89 to 1,288 s each on 16 vCPUs (AMD EPYC, Intel Xeon).", "a search for a fragment's poses with the learned potential PET-MAD (114 atoms): 738 s on 16 vCPUs (AMD EPYC).", "a search for a fragment's poses among spectators with the learned potential PET-MAD (130 atoms): 457 s on 16 vCPUs (AMD EPYC).", "r²SCAN+rVV10 single point on a slab in our DFT code, with a search for lower electronic states, 2 runs (116 to 130 atoms): 350 to 356 s each on 16 vCPUs (AMD EPYC).", "optB88-vdW single point on a slab in our DFT code, with a search for lower electronic states, 2 runs (116 to 130 atoms): 116 to 120 s each on 16 vCPUs (AMD EPYC, Intel Xeon).", "RPBE single point on a slab in our DFT code, with a search for lower electronic states, 2 runs (116 to 130 atoms): 162 to 176 s each on 16 vCPUs (Intel Xeon).", "rev-vdW-DF2 force constants of an adsorbate by finite differences in our DFT code, 3 runs (130 atoms): 1,969 to 2,459 s each on 16 vCPUs (AMD EPYC, Intel Xeon)."]}